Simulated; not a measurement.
{"formula": "Y2WO6", "space_group": "P2_12_12_1", "property": "relaxed structure and formation energy", "method": {"name": "r²SCAN", "program": "dft", "known_error": "On oxides and halides in our tests, it missed measured formation enthalpies by 0.07 eV per atom and volumes by 1% on average. Its competing phases and elements may have used any of our builds. Put on one zero, their energies agreed within 0.13 meV per atom in nine of ten, but about one magnetic run in fifty ended in another state."}, "notes": ["A learned potential took the relaxation's first steps, and DFT finished it. No distortion of lower symmetry was looked for, except any that an order of spins or orbitals brings, so the crystal may be unstable against one.", "The values with spin–orbit coupling rest on a further run, with no atom moved. All the others leave it out.", "The hull is built from a list of measured and predicted phases of these elements, in the same method. Most of those were relaxed by a learned potential and then loosely by DFT, which in a few left the potential's cell as it was.", "In our tests the cohesive energies of 22 transition metals missed by 0.4 eV per atom on average, and a compound carries its elements' errors in proportion.", "A label such as Y1 counts that element's sites, in the structure's order.", "The formation energy is relative to hcp Y (ferromagnetic in r²SCAN, unlike the real metal; the moments lower that metal by about 40 meV per Y atom), bcc W and O₂ molecules.", "A real form can lie above another if it is made at high pressure or temperature. DFT can also misrank two forms, as r²SCAN puts rutile above anatase, and hcp Co above bcc.", "In a wide-gap oxide of Ti, V, Nb, Ta, Mo or W, the gap in r²SCAN is typically 0 to 15% below the measured edge of absorption, by our tests."], "values": {"formation_energy_eV_per_atom": -3.305, "energy_above_hull_meV_per_atom": 16, "cohesive_energy_eV_per_atom": 7.0, "band_gap_eV": 3.91, "gap_is_direct": false, "least_direct_gap_eV": 3.92, "density_g_per_cm3": 6.5, "volume_Å3_per_atom": 13.0, "magnetic_order": "none", "formation_energy_with_spin_orbit_eV_per_atom": -3.299, "band_gap_with_spin_orbit_eV": 3.83, "least_direct_gap_with_spin_orbit_eV": 3.83, "dimensions_of_bonding": 3, "is_polar": false, "nearest_neighbours_Å": {"W–O": 1.85, "Y–O": 2.23}, "neighbours": {"Y1 and Y2": "7 O at 2.23 to 2.56 Å [more O from 3.17 Å]", "W": "6 O at 1.85 to 2.01 Å [WO₆ octahedron, angles 81 to 103°]", "O1, O2, O3 and O4": "1 W at 1.85 to 1.93 Å and 2 Y at 2.23 to 2.40 Å", "O5 and O6": "1 W at 1.96 to 2.01 Å and 3 Y at 2.28 to 2.56 Å"}, "shortest_distances_of_other_pairs_Å": {"Y–W": 3.24, "Y–Y": 3.68}, "lowest_mixture_of_other_formulas": [{"formula": "Y10W2O21", "space_group": "Pbcn", "share_of_atoms": 0.564, "formation_energy_eV_per_atom": -3.58, "structure_is_from": "the Materials Project"}, {"formula": "Y2W3O12", "space_group": "C2/c", "share_of_atoms": 0.436, "formation_energy_eV_per_atom": -2.866, "structure_is_by_analogy": true}], "energy_above_that_mixture_meV_per_atom": -36}, "measured": ["Measured at an unlisted temperature: a = 5.221 Å, b = 9.029 Å and c = 9.915 Å (Kristallografiya 34, 885, 1989; COD 1541070). The relaxed volume is 0.1% larger. In the measured cell, the relaxed fractional coordinates put every atom within 0.03 Å of its measured place.", "Measured on Y2WO6 (P21/m): density 6630 kg/m³, or 6.63 g/cm³.", "Measured on Y2WO6 (P21/m): density 6630 kg/m³.", "Measured on Y2WO6 (P2/c): formation enthalpy -2929 kJ/mol, or -3.373 eV/atom.", "Measured on Y2WO6 (P2/c): formation enthalpy -3.373 eV/atom.", "Measured on Y2WO6 (P2/c): formation enthalpy -2929 kJ/mol.", "Measured: volume 12.98 Å³/atom (diffraction)."], "structure": {"cell": {"a": 5.22, "b": 9.049, "c": 9.905}, "sites": [["Y", "4a", 0.0196, 0.103, 0.4656], ["Y", "4a", 0.0369, 0.2195, 0.8719], ["W", "4a", 0.0392, 0.495, 0.3471], ["O", "4a", 0.0827, 0.8439, 0.0307], ["O", "4a", 0.1749, 0.9528, 0.2965], ["O", "4a", 0.1831, 0.6374, 0.8194], ["O", "4a", 0.1932, 0.6392, 0.2365], ["O", "4a", 0.2307, 0.1129, 0.0679], ["O", "4a", 0.2525, 0.4102, 0.9936]], "relaxed_in": "r²SCAN", "before_relaxation": {"source": "a measured one from the Crystallography Open Database", "space_group": "P2_12_12_1", "cell": {"a": 5.221, "b": 9.029, "c": 9.915}, "sites": [["Y", "4a", 0.0205, 0.1028, 0.4655], ["Y", "4a", 0.0346, 0.2196, 0.8717], ["W", "4a", 0.0395, 0.4944, 0.3467], ["O", "4a", 0.082, 0.844, 0.032], ["O", "4a", 0.174, 0.953, 0.296], ["O", "4a", 0.187, 0.638, 0.821], ["O", "4a", 0.191, 0.64, 0.235], ["O", "4a", 0.232, 0.112, 0.068], ["O", "4a", 0.248, 0.41, 0.994]]}}, "notes_on_the_results": {"notes": ["Through its 7 O, Y1 shares edges with 2 Y and 3 W, and corners with 5 Y and 1 W. Through its 7 O, Y2 shares edges with 4 Y and 2 W, and corners with 3 Y and 3 W. Through its 6 O, W shares edges with 5 Y, and corners with 4 Y.", "The crystal lies 16 meV per atom above another structure of this formula, one from the Materials Project in space group P2/c. That structure has a formation energy of −3.321 eV per atom and 12.4 Å³ per atom, and is listed with 36 atoms in its primitive cell. On its own mesh of k-points, that structure's gap is 3.8 eV in r²SCAN. The Materials Project or the COD lists a sample in that space group.", "The relaxed crystal is itself among the listed phases, one from the Materials Project, and the Materials Project or the COD lists a sample in its space group.", "No moments survive from a start with parallel spins.", "The band gap is indirect, from the zone-boundary point k = (0, 0.5, 0) to the zone-boundary point k = (0, 0.5, 0.5). The least direct gap lies at the zone-boundary point k = (0, 0.5, 0.5). Here k is in the reciprocal axes of the conventional cell."]}, "run_times": {"relaxation_and_ground_state": ["The learned potential PET-MAD, first guess at the structure, which DFT may not use (36 atoms): 18 s on 4 vCPUs (Intel Xeon).", "r²SCAN single point, 2 runs (36 atoms): 15 s (90 k-points) and 26 s (24 k-points, spin-polarised) on 16 vCPUs (AMD EPYC).", "r²SCAN single point (36 atoms, 16 k-points): 24 s on 4 vCPUs (AMD EPYC).", "r²SCAN relaxation (36 atoms, 24 k-points, 6 steps): 12 s on 16 vCPUs (AMD EPYC).", "r²SCAN single point with band energies, 2 runs (36 atoms, 24 k-points): 21 s (bands at 59 k-points) and 21 s (bands at 24 k-points) on 16 vCPUs (AMD EPYC).", "r²SCAN+SOC single point with band energies (36 atoms, 16 k-points, bands at 14 k-points): 46 s on 16 vCPUs (AMD EPYC).", "Together these used 40 vCPU-minutes."]}}